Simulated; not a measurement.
{"formula": "Cs3Ag2YF9", "space_group": "P-3m1", "property": "orbital make-up of the electronic states", "method": {"name": "r²SCAN, with Löwdin's projections of the states", "program": "our DFT code", "known_error": "In our tests on 61 crystals, our DFT code and VASP agreed within 0.05 eV on a centre and 1 point on a share nine times in ten, but another choice of orbitals often changes a share by 10 to 60% of itself, and typically moves a centre by 0.1 eV, or by 0.3 for an early metal's d and 0.7 for a metal's p."}, "notes": ["Our DFT code projects the states on free atoms' orbitals, made orthogonal by Löwdin's method, and our own script averages over energy, so counts and shares are approximate.", "A shell's centre is the mean energy of the middle 80% of its filled states, over all its element's atoms, and its marks are the means around their 10% and 90% points. Its count includes its share of the bonds, so a formally empty shell has one too.", "What a shell has below the lowest energy that is counted, as in the 2s bands of N, O and F, is left out, so its count can be short.", "Energies are from the Fermi level, and states are counted down to −12 eV, or −17 for Cs 5p. A shell may have gaps between its marks, so its centre is a mean and needn't be a level. Weight in a distant band can pull a mark far out, and the centre too.", "Densities of states are of both spins, and are converged to about 5%, except beside narrow peaks and in dips. Those at the Fermi level are averaged over about 0.1 eV, so beside a steep edge they take in its tail.", "The empty d shell of Cs isn't projected on, though those of Ca, Sr and Ba are. So the other atoms' figures take in part of that weight, and can read up to about a fifth higher than they would beside one of those three.", "The rest of the states lies in shells that aren't named, such as most elements' outer s, or in no orbital, as between the atoms. Most metals' empty p shells aren't projected on, so their neighbours' counts and shares take in part of that weight.", "The d shell of Y is wide enough to take in part of the neighbours' states, so its weight in the filled states and at the Fermi level can be too high.", "These states are calculated without spin–orbit coupling, which would split Cs 5p.", "The remaining notes are on the crystal's structure and ground state.", "Without a U, r²SCAN can turn an insulating oxide or halide with moments into a metal.", "r²SCAN can give a metal moments that are too large, or that the real one lacks, and can choose the wrong order."], "caution": "The crystal's structure or ground state is in some doubt; see the notes after the results.", "structure": {"cell": {"a": 6.396, "c": 7.928}, "sites": [["Cs", "1a", 0, 0, 0], ["Cs", "2d", "1/3", "2/3", 0.31], ["Ag", "2d", "1/3", "2/3", 0.8365], ["Y", "1b", 0, 0, 0.5], ["F", "3e", 0.5, 0, 0], ["F", "6i", 0.1599, 0.8401, 0.658]], "relaxed_in": "r²SCAN", "starting_structure": "a calculated one from the Alexandria database"}, "values": {"filled_shells": {"Cs 5p": {"electrons_per_atom": 5.9, "centre_eV": -7.18, "lower_mark_eV": -7.5, "upper_mark_eV": -5.9}, "Ag 4d": {"electrons_per_atom": 9.6, "centre_eV": -2.22, "lower_mark_eV": -4.6, "upper_mark_eV": -0.9}, "Y 4d": {"electrons_per_atom": 1.0, "centre_eV": -4.76, "lower_mark_eV": -6.8, "upper_mark_eV": -3.5}, "F 2p": {"electrons_per_atom": 5.7, "centre_eV": -3.9, "lower_mark_eV": -5.1, "upper_mark_eV": -2.5}}, "states_at_the_fermi_level_per_eV_per_atom": 0.21, "mean_states_per_eV_per_atom_in_ranges_from_the_fermi_level": {"−1.5 to 0 eV": 0.24, "−0.3 to 0 eV": 0.089, "0 to 0.3 eV": 0.22, "0 to 1.5 eV": 0.044}, "shares_at_the_fermi_level_percent": {"Ag 4d": 62, "F 2p": 36, "Y 4d": 1, "the rest": 2}, "states_at_the_fermi_level_per_eV_per_atom_of_its_element": {"Ag 4d": 0.99, "Y 4d": 0.017, "F 2p": 0.12}}, "ground_state": {"method": "r²SCAN", "program": "our DFT code", "energy_above_hull_meV_per_atom": 11, "magnetic_order": "ferromagnetic", "kind_of_order_is_decided_in_this_method": false}, "notes_on_the_results": {"notes": ["Within 1.5 eV of the Fermi level the density of states, per eV and atom and averaged over about 0.1 eV, is highest (0.47) at −0.55 eV. It stays above half of that from −0.62 to −0.43 eV. Within 1.5 eV of the Fermi level it is lowest (0.000) at the upper end of that range.", "The remaining notes are on the crystal's structure and ground state.", "The magnetic order is undecided, since the lowest states are too close to rank with confidence.", "The Ag ions lie on a symmetry axis and, by a rough count from the net moment, may have their d level partly filled. Uniform strains that split it led to no clearly lower state, but no run started from a Jahn–Teller distortion that alternates from ion to ion. So r²SCAN could have missed a gap that needs such a distortion, or an order of the orbitals or charges.", "The ground state's Fermi level lies about 0.2 eV below a gap of about 3.5 eV, with 1 hole between them for every 15 atoms."]}, "run_times": {"this_property": ["Our DFT code, r²SCAN single point with density of states (15 atoms, 245 k-points, 1,296-point k-mesh for the density of states, spin-polarised): 47 s on 16 vCPUs (AMD EPYC)."]}}